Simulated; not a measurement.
{"formula": "Sr4Bi2O9", "space_group": "P2_1/c", "property": "point defect", "of": {"defect": "Sn on Bi's site", "site": ["Bi", "2b", 0.5, 0, 0]}, "method": {"name": "HSE06 supercell at one k-point, with the atoms held where r²SCAN left them after a search in PBEsol, and corrected for its size", "program": "VASP 6.6.1, with our DFT code for the band gap and the permittivities, and pydefect 0.10.1 for the correction"}, "notes": ["Charges from +1 to −1 were calculated, in a supercell of 120 atoms whose images lie 10.4 Å apart. There, at one mean-value k-point, away from Γ, VASP relaxed twelve defect structures with PBEsol, and then, with r²SCAN, the best at each charge that the defect held. A relaxation stops, often at its first step in the second functional, once it is predicted to gain under 4 meV more in the first or 8 meV in the second, and that gain is counted. One that runs out of steps may have up to 50 meV left. The size correction (after Kumagai and Oba) uses a static permittivity of 16 to 25 by axis. Of three sites it is on the one that is lowest at a charge of −1, by 0.25 and 0.26 eV in PBEsol. Its other charges were started only there, and on another site its levels may differ.", "This Sn has no valence electron left to give once the defect's charge is −1, so at +1 the further holes are on the host's atoms. Only the nearest neighbours are listed, so longer bonds may be left out.", "The remaining notes are on the crystal's structure and ground state.", "The gap in r²SCAN is typically 20 to 30% too narrow, by our tests."], "caution": "Some of these results are doubtful; see the notes after them.", "values": {"host_band_gap_eV": 2.36, "stable_charges": null, "transition_levels": [{"charges": "+1/-1", "above_valence_band_eV": null, "below_conduction_band_eV": null}]}, "structure": {"cell": {"a": 8.45, "b": 6.124, "c": 19.716, "beta": 114.96}, "sites": [["Sr", "4e", 0.0718, 0.0525, 0.8293], ["Sr", "4e", 0.1592, 0.001, 0.6673], ["Sr", "4e", 0.2499, 0.5528, 0.0097], ["Sr", "4e", 0.4177, 0.0477, 0.1667], ["Bi", "2a", 0, 0, 0], ["Bi", "2b", 0.5, 0, 0], ["Bi", "4e", 0.3303, 0.5069, 0.8376], ["O", "4e", 0.0912, 0.2107, 0.5548], ["O", "4e", 0.143, 0.6637, 0.5986], ["O", "4e", 0.1518, 0.0513, 0.3792], ["O", "4e", 0.194, 0.1896, 0.2462], ["O", "4e", 0.2166, 0.7133, 0.2788], ["O", "4e", 0.2256, 0.5388, 0.4666], ["O", "4e", 0.4623, 0.0336, 0.6907], ["O", "4e", 0.4697, 0.2046, 0.9065], ["O", "4e", 0.4967, 0.7176, 0.9353]], "relaxed_in": "r²SCAN", "starting_structure": "a guess, made by putting other elements into another crystal's structure, and relaxing or resizing it with learned potentials"}, "ground_state": {"method": "r²SCAN", "program": "our DFT code", "energy_above_hull_meV_per_atom": 0, "magnetic_order": "none"}, "notes_on_the_results": {"notes": ["VASP then ran HSE06 on two of the defect's structures and on the perfect cell, with the atoms held. Those are the states that were stable in r²SCAN or might become so, and the hybrid hasn't tested any other charge. The valence-band top is the perfect cell's highest level, moved by r²SCAN's step from its k-point to the true top, and the gap of 2.4 eV is HSE06's by our DFT code. These values leave out spin–orbit coupling, which widens the ground state's gap by 0.03 eV.", "As the Fermi level rises through the gap, the defect's charge seems to go from +1 to −1. (+1/−1) isn't settled: at a charge of 0, not every starting structure settled in the search for a distortion that traps its hole. Whatever that state's energy, the charges +1 and −1 cross 1.01 eV above the valence-band top and 1.35 eV below the conduction-band bottom, so the acceptor level is at least that deep. The charge of +1 may not be stable at all, since the state at a charge of 0 may lie lower.", "Counting from the valence-band top, the study from r²SCAN's energies, in the same gap, has (+1/−1) unsettled at 0.84 eV.", "At a charge of −1, it has 6 O at 2.10 to 2.13 Å, where Bi had 6 O at 2.14 Å. At a charge of +1, it has 6 O at 1.99 to 2.35 Å, where Bi had 6 O at 2.14 Å, and lies 0.4 Å off the site, and one O atom has moved 1.2 Å off its site, and two O have formed a bond of 1.51 Å.", "Not every starting structure settled in the search for a distortion that traps a hole at a charge of −1, so a lower state at a charge of 0 may have been missed."], "on_the_method": {"known_error": "Only two deep acceptors' levels were checked, which were 0.06 and 0.13 eV deeper than measured."}}, "run_times": {"this_property": ["Our DFT code, r²SCAN single point (60 atoms, 12 k-points): 12 s on 16 vCPUs (Intel Xeon).", "Our DFT code, HSE06 single point with band energies (60 atoms, 8 k-points, bands at 3 k-points): 4.8 min on 32 vCPUs (Intel Xeon).", "Our DFT code, r²SCAN single point with band energies (60 atoms, 30 k-points, bands at 4 k-points): 33 s on 16 vCPUs (Intel Xeon).", "Our DFT code, r²SCAN DFPT Γ-point phonons, permittivity and Born charges with their ground state (60 atoms, 24 k-points, further k-points of its own for the field's response): 22 min on 16 vCPUs (Intel Xeon).", "pydefect, finite-size charge corrections, 20 runs: 2 to 3 s each on 4 vCPUs, summing to 50 s.", "Its runs, timed or not, include those on the perfect crystal, and the semilocal search for the defect's structures."]}}